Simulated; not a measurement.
{"formula": "Ta2Pd9Au", "space_group": "P4/mmm", "property": "plasma frequency and Fermi velocity", "method": {"name": "r²SCAN", "program": "The DFT code and BoltzTraP2 26.3.1", "known_error": "In our tests on 28 metals, its plasma frequencies missed the measured ones by 13% in the median and were mostly too high, most of all in the magnets Fe and FeSn, at 1.7 and 2.6 times the measured."}, "notes": ["BoltzTraP2 interpolated the bands from 126 irreducible k-points. The sums over the Fermi surface are at 300 K, without spin–orbit coupling. The plasma frequency is Drude's, unscreened. All electrons are taken to have one mean free path λ, which isn't calculated. Correlations that make electrons heavier are left out."], "structure": {"cell": {"a": 3.942, "c": 11.857}, "sites": [["Ta", "2g", 0, 0, 0.3262], ["Pd", "1c", 0.5, 0.5, 0], ["Pd", "2e", 0, 0.5, 0.5], ["Pd", "2h", 0.5, 0.5, 0.3388], ["Pd", "4i", 0, 0.5, 0.1763], ["Au", "1a", 0, 0, 0]], "relaxed_in": "r²SCAN", "starting_structure": "a calculated one from the Alexandria database"}, "values": {"plasma_frequency_eV": 2.94, "rms_fermi_velocity_1e5_m_per_s": 5.19, "resistivity_times_mean_free_path_1e-16_ohm_m2": 32.1, "lowest_plasma_frequency_eV": 1.83, "highest_plasma_frequency_eV": 3.36, "resistivity_times_mean_free_path_along_best_axis_1e-16_ohm_m2": 24.8, "resistivity_times_mean_free_path_along_worst_axis_1e-16_ohm_m2": 78.8}, "ground_state": {"method": "r²SCAN", "program": "dft", "energy_above_hull_meV_per_atom": 1, "magnetic_order": "none"}, "notes_on_the_results": {"notes": ["The plasma frequency is 3.36 eV in the ab plane and 1.83 along c, with a root mean square of 2.94. On their own k-mesh, these sums have 0.19 states per eV and atom at the Fermi level.", "The resistivity times λ is 24.8 × 10⁻¹⁶ Ω m² in the ab plane and 78.8 along c, with a harmonic mean of 32.1."]}, "run_times": {"this_property": ["r²SCAN single point with band energies (12 atoms, 256 k-points, bands at 56 k-points): 22 s on 4 vCPUs (AMD EPYC).", "r²SCAN single point with band energies, 2 runs (12 atoms, 256 k-points): 14 s (bands at 126 k-points) and 21 s (bands at 320 k-points) on 16 vCPUs (AMD EPYC).", "BoltzTraP2, band interpolation and Boltzmann transport, 2 runs (12 atoms, 6 bands): 4 s (56 irreducible k-points) and 5 s (126 irreducible k-points) on 4 vCPUs (Intel Xeon).", "Together these used 11 vCPU-minutes."]}}